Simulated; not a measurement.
{"formula": "TiW3N4", "space_group": "Pm-3m", "property": "electron–phonon coupling and superconductivity", "method": {"name": "An attempt at harmonic phonons and their coupling to the electrons by linear response in PBEsol, with spin–orbit coupling", "program": "dft", "known_error": "In our tests on 11 heavy superconductors it gave 0.4 to 3.4 times the measured transition temperatures, and typically 0.8 times."}, "notes": ["The second relaxation has no spin–orbit coupling.", "It's in PBEsol since the DFT code's linear response in r²SCAN doesn't take spin–orbit coupling."], "values": {"electron_phonon_coupling_lambda": null, "superconducting_temperature_K": null}, "structure": {"cell": {"a": 4.305}, "sites": [["Ti", "1a", 0, 0, 0], ["W", "3c", 0, 0.5, 0.5], ["N", "1b", 0.5, 0.5, 0.5], ["N", "3d", 0.5, 0, 0]], "relaxed_in": "r²SCAN", "starting_structure": "an ordered model of a disordered alloy, made by putting other elements into a structure from the Materials Project or the Crystallography Open Database and relaxing it with the learned potential PET-OMat"}, "ground_state": {"method": "r²SCAN", "program": "dft", "energy_above_hull_meV_per_atom": 534, "magnetic_order": "none"}, "notes_on_the_results": {"notes": ["No value is given. In PBEsol it has an imaginary harmonic phonon, of 40.8i meV at Γ. The crystal may distort, or be held by its atoms' own motion, or the functional may be wrong. Over the three modes of that frequency, N has 90% of the atoms' mean square displacement. Of the mean square motion between N and its nearest neighbours (W and Ti), 12% is along the bonds and the rest across them. The run stops at the first phonon past about 2.5i meV, so any that it hadn't reached may be more strongly imaginary. For the linear response, the crystal was first relaxed again in PBEsol, where its volume is 1.6% smaller."]}, "run_times": {"this_property": ["PBEsol single point, 2 runs (8 atoms): 5 s (108 k-points) and 5 s (1,024 k-points) on 4 vCPUs (AMD EPYC).", "PBEsol relaxation (8 atoms, 500 k-points, 5 steps): 7 s on 4 vCPUs (AMD EPYC).", "PBEsol+SOC DFPT electron–phonon coupling with its ground state, Boltzmann resistivity and Eliashberg equations, stopped early after an imaginary phonon (8 atoms, 9×9×9 k-mesh, 3×3×3 q-mesh): 2.2 min on 60 vCPUs (Intel Xeon).", "Together these used 2.2 vCPU-hours."]}}